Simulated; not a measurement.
{"formula": "SrCaZnSbP", "space_group": "Cmc2_1", "property": "spontaneous polarisation and its reversal", "method": {"name": "r²SCAN+rVV10, by the Berry phase along a path from a relaxed non-polar structure, at 0 K", "program": "The DFT code, with our own scripts for that structure, the path, the branch and the barrier", "known_error": "In our tests on 22 ferroelectric phases, the polarisation at 0 K was typically 28% from the one measured at finite temperature and usually too high, by half or more in all five with barriers under 5 meV per atom. At worst it was 6.6 times the measured one in SrBi₂Ta₂O₉ and 3.5 times in Sn₂P₂S₆, or 1.9 and 2.3 times other published values, which we took up only after seeing those misses. No measurement tests the barrier or the field."}, "notes": ["The polarisation is the change from the reference, a non-polar structure halfway to the reversed crystal, on the one branch that the Berry phase follows over 6 points of a path from there to the crystal, which are interpolated and not relaxed. It is the charge that this route carries, and one that moves other atoms, or turns whole molecules, can give another size or the opposite sign.", "The reference was relaxed with its symmetry held, and is given with its own axes, origin and order of sites.", "The ideal field comes from the path's steepest slope of the energy against the polarisation, with the whole crystal turning over at once. Real crystals switch at far lower fields, by moving the walls between domains, if they don't break down first.", "References were sought only in the crystal's primitive cell. An antipolar order that needs a larger cell wasn't tried, and could lie far lower, even below the crystal.", "The values leave out spin–orbit coupling."], "caution": "Some of these results are doubtful; see the notes after them.", "structure": {"cell": {"a": 4.272, "b": 17.81, "c": 7.123}, "sites": [["Sr", "4a", 0, 0.0093, 0], ["Ca", "4a", 0, 0.1915, 0.2372], ["Zn", "4a", 0, 0.3642, 0.0627], ["Sb", "4a", 0, 0.1708, 0.7522], ["P", "4a", 0, 0.4225, 0.7712]], "relaxed_in": "r²SCAN+rVV10", "starting_structure": "a calculated one from the Open Quantum Materials Database"}, "values": {"spontaneous_polarisation_μC_per_cm2": 36.2, "switching_barrier_upper_bound_meV_per_atom": 116, "polar_well_depth_upper_bound_meV_per_atom": 80.8, "ideal_switching_field_upper_bound_MV_per_cm": 56.5, "its_components_along_the_axes_μC_per_cm2": {"c": -36.2}, "quanta_between_branches_μC_per_cm2": {"c": 42.1}, "shifts_along_the_polarisation_Å": {"Sr": 0.15, "Ca": 0.24, "Zn": 1.49, "Sb": 0.14, "P": 0.0}, "reference_band_gap_eV": 0.95, "reference_energy_above_the_crystal_meV_per_atom": 80.8, "reference_structure": {"space_group": "Cmcm", "cell": {"a": 4.371, "b": 16.415, "c": 7.668}, "sites": [["Sr", "4a", 0, 0, 0], ["Ca", "4c", 0, 0.1884, 0.25], ["Zn", "4c", 0, 0.4136, 0.25], ["Sb", "4c", 0, 0.8265, 0.25], ["P", "4c", 0, 0.5607, 0.25]]}}, "ground_state": {"method": "r²SCAN+rVV10", "program": "dft", "energy_above_hull_meV_per_atom": 55, "magnetic_order": "none"}, "notes_on_the_results": {"notes": ["The shifts of the crystal's sites run from the reference to the crystal, and are measured from the mean of the P atoms. The largest shift in any direction is 1.73 Å, of Zn.", "The path has a hump, 52% of the way from the crystal to the reference. It may be far smaller or absent on a better path, and another route could be easier. Without the hump, the barrier would be the reference's own height.", "The path has a gap at every point that was calculated.", "The remaining notes are on the crystal's structure and ground state.", "In r²SCAN+rVV10, a gap as narrow as this crystal's is often half the real one, or less."]}, "run_times": {"this_property": ["r²SCAN+rVV10 relaxation, 2 runs (10 atoms, 80 k-points): 10 s (2 steps) and 15 s (10 steps) on 16 vCPUs (AMD EPYC).", "r²SCAN+rVV10 single point (10 atoms, 160 k-points): 16 s on 4 vCPUs (AMD EPYC).", "r²SCAN+rVV10 single point with band energies (10 atoms, 80 k-points, bands at 83 k-points): 12 s on 16 vCPUs (AMD EPYC).", "r²SCAN+rVV10 single point with band energies (10 atoms, 80 k-points, bands at 8 k-points): 15 s on 4 vCPUs (AMD EPYC).", "r²SCAN+rVV10 single point with Berry-phase polarisation, 6 runs (10 atoms, 196 k-points): 22 to 30 s each on 4 vCPUs (AMD EPYC), summing to 2.7 min.", "Together these used 23 vCPU-minutes."]}}